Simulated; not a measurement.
{"formula": "Rb2CePaSe4", "space_group": "P2/m", "property": "band gap", "method": {"name": "HSE06, without phonons or spin–orbit coupling", "program": "dft", "known_error": "In our tests HSE06 left no gap in two magnets that are measured to have one of about 1 eV or more."}, "notes": ["The calculation keeps the crystal's symmetry, so it could miss a gap that needs orbitals or charges to order, or atoms to pair.", "The remaining notes are on the crystal's structure and ground state.", "Few compounds of Pa have been made, so a missing competing phase is likelier than usual.", "r²SCAN leaves the 4f electron of trivalent Ce at the Fermi level, which can make an insulator a metal. A partly filled 4f shell has several states in r²SCAN, and a calculation can end in one that is up to 0.1 eV per atom above the lowest.", "A partly filled 5f shell has several states in r²SCAN, and a calculation can end in one that is up to 0.1 eV per atom above the lowest, with another gap and another ranking of the magnetic orders.", "r²SCAN puts the filled 5f levels of protactinium too high and the empty ones too low, which can close a gap, and then makes its magnetic order unreliable.", "r²SCAN+rVV10 can give a metal moments that are too large, or that the real one lacks, and can choose the wrong order."], "caution": "The crystal's structure or ground state is in some doubt; see the notes after the results.", "structure": {"cell": {"a": 7.521, "b": 4.311, "c": 8.31, "beta": 107.44}, "sites": [["Rb", "1a", 0, 0, 0], ["Rb", "1e", 0.5, 0.5, 0], ["Ce", "1f", 0, 0.5, 0.5], ["Pa", "1g", 0.5, 0, 0.5], ["Se", "2m", 0.2417, 0, 0.7049], ["Se", "2n", 0.2718, 0.5, 0.2968]], "relaxed_in": "r²SCAN+rVV10", "starting_structure": "a calculated one from the Alexandria database"}, "values": {"band_gap_eV": 0.0}, "ground_state": {"method": "r²SCAN+rVV10", "program": "dft", "energy_above_hull_meV_per_atom": 25, "band_gap_eV": 0.0, "band_gap_with_spin_orbit_eV": 0.0, "magnetic_order": "ferromagnetic", "kind_of_order_is_decided_in_this_method": false}, "notes_on_the_results": {"notes": ["It isn't counted as a half-metal in HSE06: the minority spin has a gap of 3.15 eV, but the Fermi level lies at or beyond its upper edge.", "The remaining notes are on the crystal's structure and ground state.", "The ground state's moments on protactinium are the spins alone, without the orbital moments that spin–orbit coupling brings. The real moments on protactinium, and their order, may be quite different, or they may vanish.", "The magnetic order is undecided, since the lowest states are too close to rank with confidence.", "Spin–orbit coupling takes the ground state's density of states at the Fermi level from 0.39 to 0.51 per eV per atom."]}, "run_times": {"this_property": ["HSE06 single point with band energies (8 atoms, 72 k-points, bands at 8 k-points, spin-polarised): 75 min on 16 vCPUs (Intel Xeon).", "HSE06 single point with band energies (8 atoms, 72 k-points, bands at 8 k-points, spin-polarised): 7.6 min on 32 vCPUs (Intel Xeon).", "PBEsol+U single point, with its SCF unconverged (8 atoms, 12 k-points, spin-polarised): 1.9 min on 4 vCPUs (Intel Xeon).", "PBEsol+U single point, 3 runs (8 atoms, 12 k-points, spin-polarised): 36 s to 3.9 min each on 4 vCPUs (Intel Xeon), summing to 6.4 min.", "PBEsol+U search for the lowest filling of the orbitals (8 atoms, 12 k-points, spin-polarised, light settings): 2.0 min on 4 vCPUs (Intel Xeon).", "HSE06 single point with band energies, with its SCF unconverged, 4 runs (8 atoms, 72 k-points, bands at 8 k-points, spin-polarised): 1.8 to 4.0 min each on 32 vCPUs (Intel Xeon), summing to 12 min.", "Together these used 31 vCPU-hours."]}}